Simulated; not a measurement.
{"formula": "Sr3SnRuO7", "space_group": "I4mm", "property": "magnetic moments under pressure", "method": {"name": "r²SCAN, from cells of slightly less and more volume with the shape and atoms relaxed, at 0 K", "program": "dft", "known_error": "In our tests of r²SCAN on three strongly magnetic metals, the net moment's fall with pressure was within 12% of the measured one in two of them, but three times too small in YFe₂, and in 29 crystals whose d ln m/d ln V was 1 or more, another meta-GGA found no magnetic order in half, and typically differed by a factor of two in the rest."}, "notes": ["The values leave out spin–orbit coupling.", "The remaining notes are on the crystal's structure and ground state.", "Without a U, r²SCAN can turn an insulating oxide or halide with moments into a metal.", "The magnetic orders were compared without spin–orbit coupling, which is strong on Ru, and can change which is lowest.", "r²SCAN can give a metal moments that are too large, or that the real one lacks, and can choose the wrong order."], "caution": "The crystal's structure or ground state is in some doubt; see the notes after the results.", "structure": {"cell": {"a": 3.982, "c": 20.671}, "sites": [["Sr", "2a", 0, 0, 0], ["Sr", "2a", 0, 0, 0.1806], ["Sr", "2a", 0, 0, 0.3709], ["Sn", "2a", 0, 0, 0.7823], ["Ru", "2a", 0, 0, 0.5844], ["O", "2a", 0, 0, 0.4879], ["O", "2a", 0, 0, 0.6823], ["O", "2a", 0, 0, 0.8823], ["O", "4b", 0, 0.5, 0.086], ["O", "4b", 0, 0.5, 0.2804]], "relaxed_in": "r²SCAN", "starting_structure": "a calculated one, made by putting other elements into a structure from the Materials Project or the Crystallography Open Database and relaxing it with the learned potential PET-OMat"}, "values": {"log_moment_slope_with_log_volume": 0.44, "hydrostatic_bulk_modulus_GPa": 147}, "ground_state": {"method": "r²SCAN", "program": "dft", "energy_above_hull_meV_per_atom": 32, "magnetic_order": "ferromagnetic", "kind_of_order_is_decided_in_this_method": false}, "notes_on_the_results": {"notes": ["With 2% less and more volume (steps of 0.02 in ln V), and the shape and atoms relaxed, in the same magnetic order, the pressure changes by +3.10 and −2.80 GPa, which is a bulk modulus of 147 GPa. Each 1% of volume changes a by 0.34% and c by 0.33%.", "The integral of the spin density's size, which is 0.18 μB per atom, changes by −0.69% when squeezed and by +1.08% when stretched, so d ln m/d ln V is 0.44. The net moment changes by −0.011 and +0.019 μB per formula unit.", "The remaining notes are on the crystal's structure and ground state.", "The magnetic order is undecided, since the lowest states are too close to rank with confidence."]}, "run_times": {"this_property": ["r²SCAN relaxation in a fixed cell, 7 runs (12 atoms, 675 k-points, spin-polarised): from 18 s (4 steps) to 80 s (5 steps) on 16 vCPUs, summing to 5.1 min."]}}